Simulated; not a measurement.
{"formula": "Mn3Sn", "space_group": "P6_3/mmc", "property": "dilute substitutional solute", "of": {"solute": "Ga"}, "method": {"name": "r²SCAN supercell, relaxed in a fixed cell and corrected for its strain", "program": "dft", "known_error": "In pure non-magnetic metals, plain r²SCAN missed 22 measured heats of solution by 0.13 eV on average and up to 0.5, 32 changes of volume by 0.6 Å³ and up to 3.8, with transition metals' the worst, and 18 bindings with a vacancy by 0.07 eV and up to 0.2, and all three heats at saturation were 0.3 to 0.7 eV too high; no compound was checked; no magnet was checked in this functional."}, "notes": ["One atom of Ga took the place of one of Sn or Mn in an antiferromagnetic supercell of 64 atoms that repeats every 10.9 Å, and the atoms were relaxed in the fixed cell. Each of six unlike sites was calculated.", "No site between the atoms was calculated. Each relaxation kept its starting symmetry, so a lower form with less would have been missed. Zero-point motion and the entropy of vibrations are left out.", "The values leave out spin–orbit coupling.", "The remaining notes are on the crystal's structure and ground state.", "A real form can lie above another if it is made at high pressure or temperature. DFT can also misrank two forms, as r²SCAN puts rutile above anatase, and hcp Co above bcc.", "r²SCAN can give a metal moments that are too large, or that the real one lacks, and can choose the wrong order.", "r²SCAN's large moments on Mn made several metals' volumes over 5% too large in our tests."], "caution": "The crystal's structure or ground state is in some doubt; see the notes after the results.", "values": {"replaces": "Sn", "heat_of_solution_from_its_element_eV": -0.36, "chemical_potential_of_the_replaced_atom_for_that_heat_from_its_element_eV": -0.16, "heat_of_solution_at_saturation_eV": 0.33, "change_of_volume_Å3_per_solute_atom": -7.7}, "structure": {"cell": {"a": 5.744, "c": 4.621}, "sites": [["Mn", "6h", 0.8381, 0.6762, 0.25], ["Sn", "2c", "1/3", "2/3", 0.25]], "relaxed_in": "r²SCAN", "starting_structure": "a measured one from the Crystallography Open Database"}, "ground_state": {"method": "r²SCAN", "program": "dft", "energy_above_hull_meV_per_atom": 17, "magnetic_order": "antiferromagnetic"}, "notes_on_the_results": {"notes": ["Its heat of solution on Sn is −0.36 eV, counted from α-Ga (space group Cmce), so dissolving it gives off heat. That is for the growth of the host that favours the solute most, with a chemical potential, counted from the element at 0 K, of −0.16 eV for Sn, in equilibrium with elemental Mn. It would be −0.27 eV on Sn, 0.09 eV on Mn, 0.11 eV on Mn, 0.15 eV on Mn and 0.17 eV on Mn, in the growth that favours each. At saturation the heat on Sn is 0.33 eV, with chemical potentials, counted from the elements at 0 K, of −0.69 eV for Ga and −0.15 eV for Sn, in equilibrium with solid Mn₃Ga from the Materials Project. The higher that is, the less dissolves.", "Relaxing moves the nearest atoms: 12 Mn by 0.06 Å inwards on average. By the cell's stress and the host's bulk modulus, each atom of Ga would shrink the crystal by 7.7 Å³, or 46% of a mean atom's volume. The Ga has next to no moment.", "The remaining notes are on the crystal's structure and ground state.", "The crystal lies 17 meV per atom above another structure of this formula, one built by analogy with a form of Ni₃Sn, in space group Pm-3m.", "A non-collinear magnetic order, of which none was calculated, is likely to be lower.", "In its magnetic order, a distortion strains the crystal by up to 0.4% and shifts atoms by up to 0.04 Å, which is averaged out in the structure that is given."]}, "run_times": {"this_property": ["Choice of a supercell: 2 s on 16 vCPUs (Intel Xeon).", "r²SCAN single point, 9 runs (spin-polarised): from 65 s (16 atoms, 756 k-points) to 10 min (64 atoms, 189 k-points) on 16 vCPUs (AMD EPYC), summing to 52 min.", "r²SCAN relaxation in a fixed cell, 12 runs (64 atoms, 16 k-points, spin-polarised): from 87 s (4 steps) to 2.5 min (5 steps) on 16 vCPUs (AMD EPYC), summing to 24 min.", "Together these used 20 vCPU-hours.", "Its runs, timed or not, include those on the perfect crystal, but not any shared ones behind its elements' energies and its competing phases."]}}